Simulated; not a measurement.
{"formula": "Cr2CoC", "space_group": "Pnma", "property": "magnetic ground state among collinear orders", "method": {"name": "r²SCAN", "program": "dft", "known_error": "On metals of V to Ni other than oxides and halides in our tests, it told rightly whether a magnet has a net moment or is an antiferromagnet in 82 of 96, made strong magnets' net moments 14% too large on average, and gave moments to 13 of 22 that have no magnetic order. Its competing phases and elements may have used any of our builds. Put on one zero, their energies agreed within 0.13 meV per atom in nine of ten, but about one magnetic run in fifty ended in another state."}, "notes": ["The moments are spins alone, and a site's is that within a sphere whose radius is about 0.4 of its atom's shortest bond.", "r²SCAN puts the magnetic metals Cr, Fe and Co too low in energy beside many of their compounds, so one that has been made can seem unstable, most of all where that element is among its competing phases.", "Plain r²SCAN's moments in the antiferromagnetic metals that we tested were about right where the measured ones are large, but 1 to 2 μB too high where those are about 2 μB or less. Plain r²SCAN also gives moments, small or large, to many metals that have no magnetic order."], "caution": "Some of these results are doubtful; see the notes after them.", "values": {"magnetic_order": "antiferromagnetic", "kind_of_order_is_decided_in_this_method": true, "net_moment_μB_per_formula_unit": 0.0, "site_moments_μB": {"Cr": [2.11, -2.11]}, "list_of_orders": [{"order": "the ground state's order (spins opposed in all of the Cr–Cr pairs at 2.46 Å and all at 2.57 Å)", "energy_meV_per_magnetic_atom": -290}, {"order": "spins opposed in all of the Cr–Cr pairs at 2.46 Å and none at 2.57 Å (1.7 μB on Cr)", "energy_meV_per_magnetic_atom": -72}, {"order": "spins opposed in none of the Cr–Cr pairs at 2.46 Å, none of the Co–Cr pairs at 2.53 Å and all of the Cr–Cr pairs at 2.57 Å (1.5 μB on Cr and 0.6 μB on Co)", "energy_meV_per_magnetic_atom": -72}, {"order": "parallel spins (0.5 μB on Cr and 0.8 μB on Co)", "energy_meV_per_magnetic_atom": 0}]}, "structure": {"cell": {"a": 5.188, "b": 6.698, "c": 4.606}, "sites": [["Cr", "8d", 0.1821, 0.0666, 0.1748], ["Co", "4c", 0.0405, 0.25, 0.6614], ["C", "4c", 0.3723, 0.25, 0.4772]], "relaxed_in": "r²SCAN", "starting_structure": "a calculated one, made by putting other elements into a structure from the Materials Project or the Crystallography Open Database and relaxing it with the learned potential PET-OMat"}, "ground_state": {"method": "r²SCAN", "program": "dft", "energy_above_hull_meV_per_atom": 82}, "notes_on_the_results": {"notes": ["By their coarse meshes of k-points, the list's energies can be several meV off.", "Spins are opposed in all of the Cr–Cr pairs at 2.46 Å and in all at 2.57 Å.", "This is the lowest state found from 70 collinear starts. The list's distances and energies, per Cr, are from rougher runs with fewer k-points, on one structure close to the final one. With the two compared states relaxed and with the full k-points, this state lies 157 meV per Cr below parallel spins. The list leaves out further states, from −67 up."]}}